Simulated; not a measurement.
{"formula": "Ag2Mo2O7", "space_group": "P-1", "property": "spin–orbit splittings at the band edges", "method": {"name": "r²SCAN with spin–orbit coupling", "program": "dft", "known_error": "In our tests on 11 semiconductors with no atom heavier than tellurium, r²SCAN's split-off energies were typically 5% under the measured ones (in Carrier and Wei, arXiv:cond-mat/0403409), while its gaps are usually too narrow, and its spin splittings have had only one test against measurement (Sakano et al., arXiv:1205.3005)."}, "notes": ["The bands, and so the gap, were made self-consistent with spin–orbit coupling, with no atom moved.", "The crystal has an inversion, which with time reversal keeps every level twofold, so no band's spins are split.", "Coordinates of k are in the reciprocal axes of the conventional cell.", "The remaining notes are on the crystal's structure and ground state.", "A crystal with this formula and space group has been made, but this one began from another, predicted structure, and needn't have the same arrangement of atoms.", "r²SCAN puts Cu's and Ag's filled d levels too high, so such a compound's gap is typically 0.8 to 1.5 eV too narrow, and can close."], "caution": "The crystal's structure or ground state is in some doubt; see the notes after the results.", "structure": {"cell": {"a": 6.016, "b": 7.688, "c": 7.332, "alpha": 117.72, "beta": 94.44, "gamma": 93.9}, "sites": [["Ag", "2i", 0.093, 0.1997, 0.1991], ["Ag", "2i", 0.3735, 0.9943, 0.7866], ["Mo", "2i", 0.1076, 0.731, 0.2362], ["Mo", "2i", 0.3607, 0.5126, 0.7965], ["O", "2i", 0.0642, 0.5806, 0.8801], ["O", "2i", 0.1913, 0.2478, 0.7846], ["O", "2i", 0.2166, 0.95, 0.2385], ["O", "2i", 0.1646, 0.771, 0.4887], ["O", "2i", 0.312, 0.4059, 0.5332], ["O", "2i", 0.38, 0.5897, 0.1437], ["O", "2i", 0.4838, 0.7551, 0.8736]], "relaxed_in": "r²SCAN", "starting_structure": "a calculated one from the Alexandria database"}, "values": {"r²SCAN_gap_without_the_coupling_eV": 1.74, "r²SCAN_gap_with_the_coupling_eV": 1.71, "valence_top_at": "near k = (0.47, −0.3, 0.2)", "conduction_bottom_at": "near k = (0.42, 0.5, −0.25)", "valence_spin_splitting_meV": 0, "valence_spin_splitting_coefficient_α_eV_Å": 0, "conduction_spin_splitting_meV": 0, "conduction_spin_splitting_coefficient_α_eV_Å": 0}, "measured": ["Measured: band gap 2.63 eV (diffuse reflectance)."], "ground_state": {"method": "r²SCAN", "program": "dft", "energy_above_hull_meV_per_atom": 0, "magnetic_order": "none"}, "notes_on_the_results": {"notes": ["Without the coupling, neither edge is a threefold level that lies clear of the other bands, so no split-off energy is given.", "The remaining notes are on the crystal's structure and ground state.", "The crystal's relaxation moved far from the starting structure."]}, "run_times": {"this_property": ["r²SCAN+SOC single point with band energies (22 atoms, 36 k-points, with a search for the band edges over many further k-points): 25 s on 16 vCPUs (AMD EPYC)."]}}